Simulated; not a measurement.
{"series": "Permittivity and gap: rutile TiO₂ with 2 M for Ti and 1 O vacancy in 8 formula units, in the lowest arrangement found, as a (001) film at +2% biaxial strain", "what_changes": "M", "about": "These values are gathered from the members' own records, and the series may have further members that aren't given here. A pair of members is compared in the methods that have both. The methods disagree on it if two put it in opposite orders, each by more than any stated margin, and it's otherwise too close to tell if one is within that margin. Signs are counted likewise. A percentage is null where the mean size is within the margin. Agreement between methods doesn't show that they're right.", "quantities": [{"quantity": "1000 over the static permittivity normal to the film", "methods_and_checks": ["DFT in VASP at 0 K, in small ordered cells, from structures that the learned potential PET-MAD proposed. Each functional has its own relaxations. A ferroelectric cell's permittivity is that of one frozen domain. So a dopant or strain that makes it more polar can lower it here, and yet raise it at room temperature, by bringing the Curie point nearer. No such permittivity has a check against measurements. Of the checks against measurements that bear on such cells, r²SCAN+rVV10 passed 1 and missed 4, as the members' records say. It missed the check of changes with doping and alloying. A doped cell is one arrangement in one shape of cell, either of which can decide the sign of a change. Undoped rutile TiO₂ is much too soft here. Its permittivity in r²SCAN+rVV10 is about 270 along a and 440 along c, against a measured 90 and 167 at room temperature, and 115 and 251 at 4 K (Samara and Peercy). So it probably turns polar too readily with strain or dopants. In PBEsol even the stress-free crystal distorts, by its vibration at (½, ½, ¼), which the real one doesn't."], "members": [{"member": "Al", "note": "As the cell repeats, its added Al atoms form endless sheets of sites under 4.7 Å apart. By formal charges, its ions' shifts give a polarisation in µC/cm² of 14.8 in r²SCAN+rVV10, 16 in PBEsol and 13.7 in the LDA. Its own record lists a doubt.", "r²SCAN+rVV10": 13.5, "PBEsol": 11.5, "LDA": 13.5}, {"member": "Ga", "note": "As the cell repeats, its added Ga atoms form endless rows of sites under 4.7 Å apart. By formal charges, its ions' shifts give a polarisation in µC/cm² of 11.5 in r²SCAN+rVV10, 12.1 in PBEsol and 11 in the LDA. Its own record lists a doubt.", "r²SCAN+rVV10": 19.3, "PBEsol": 18.2, "LDA": 19.0}, {"member": "La", "note": "By formal charges, its ions' shifts give a polarisation in µC/cm² of 6.5 in r²SCAN+rVV10, 6.5 in PBEsol and 5.8 in the LDA. Its own record lists a doubt.", "r²SCAN+rVV10": 34.2, "PBEsol": 30.1, "LDA": 32.8}, {"member": "Sc", "note": "As the cell repeats, its added Sc atoms form endless sheets of sites under 4.7 Å apart. By formal charges, its ions' shifts give a polarisation in µC/cm² of 7.6 in r²SCAN+rVV10, 7.5 in PBEsol and 6.7 in the LDA.", "r²SCAN+rVV10": 26.3, "PBEsol": 25.0, "LDA": 26.5}, {"member": "Y", "note": "As the cell repeats, its added Y atoms form endless sheets of sites under 4.7 Å apart. By formal charges, its ions' shifts give a polarisation in µC/cm² of 8.5 in r²SCAN+rVV10, 7.8 in PBEsol and 7.7 in the LDA.", "r²SCAN+rVV10": 25.4, "PBEsol": 25.1, "LDA": 28.1}], "agreement": {"margin": 0.5, "all methods": {"on_each_member's_sign": {"agree": 5, "disagree": 0}, "on_each_pair's_order": {"agree": 9, "disagree": 1}}, "PBEsol against r²SCAN+rVV10": {"on_each_member's_sign": {"agree": 5, "disagree": 0}, "on_each_pair's_order": {"agree": 9, "disagree": 0, "too_close_to_tell": 1}, "mean_difference": -1.76, "mean_absolute_difference_as_percent_of_the_mean_size": 7.4, "mean_absolute_difference_in_changes_between_members_as_percent_of_their_mean_size": 17.6}, "LDA against r²SCAN+rVV10": {"on_each_member's_sign": {"agree": 5, "disagree": 0}, "on_each_pair's_order": {"agree": 9, "disagree": 1}, "mean_difference": 0.24, "mean_absolute_difference_as_percent_of_the_mean_size": 3.9, "mean_absolute_difference_in_changes_between_members_as_percent_of_their_mean_size": 18.0}}}, {"quantity": "1000 over the mean static permittivity", "methods_and_checks": ["DFT in VASP at 0 K, in small ordered cells, from structures that the learned potential PET-MAD proposed. Each functional has its own relaxations. A ferroelectric cell's permittivity is that of one frozen domain. So a dopant or strain that makes it more polar can lower it here, and yet raise it at room temperature, by bringing the Curie point nearer. No such permittivity has a check against measurements. Of the checks against measurements that bear on such cells, r²SCAN+rVV10 passed 1 and missed 4, as the members' records say. It missed the check of changes with doping and alloying. A doped cell is one arrangement in one shape of cell, either of which can decide the sign of a change. Undoped rutile TiO₂ is much too soft here. Its permittivity in r²SCAN+rVV10 is about 270 along a and 440 along c, against a measured 90 and 167 at room temperature, and 115 and 251 at 4 K (Samara and Peercy). So it probably turns polar too readily with strain or dopants. In PBEsol even the stress-free crystal distorts, by its vibration at (½, ½, ¼), which the real one doesn't."], "members": [{"member": "Al", "note": "As the cell repeats, its added Al atoms form endless sheets of sites under 4.7 Å apart. By formal charges, its ions' shifts give a polarisation in µC/cm² of 14.8 in r²SCAN+rVV10, 16 in PBEsol and 13.7 in the LDA. Its own record lists a doubt.", "r²SCAN+rVV10": 22.9, "PBEsol": 20.7, "LDA": 22.7}, {"member": "Ga", "note": "As the cell repeats, its added Ga atoms form endless rows of sites under 4.7 Å apart. By formal charges, its ions' shifts give a polarisation in µC/cm² of 11.5 in r²SCAN+rVV10, 12.1 in PBEsol and 11 in the LDA. Its own record lists a doubt.", "r²SCAN+rVV10": 11.1, "PBEsol": 11.5, "LDA": 5.6}, {"member": "La", "note": "By formal charges, its ions' shifts give a polarisation in µC/cm² of 6.5 in r²SCAN+rVV10, 6.5 in PBEsol and 5.8 in the LDA. Its own record lists a doubt.", "r²SCAN+rVV10": 33.9, "PBEsol": 30.8, "LDA": 36.1}, {"member": "Sc", "note": "As the cell repeats, its added Sc atoms form endless sheets of sites under 4.7 Å apart. By formal charges, its ions' shifts give a polarisation in µC/cm² of 7.6 in r²SCAN+rVV10, 7.5 in PBEsol and 6.7 in the LDA.", "r²SCAN+rVV10": 21.4, "PBEsol": 19.3, "LDA": 23.1}, {"member": "Y", "note": "As the cell repeats, its added Y atoms form endless sheets of sites under 4.7 Å apart. By formal charges, its ions' shifts give a polarisation in µC/cm² of 8.5 in r²SCAN+rVV10, 7.8 in PBEsol and 7.7 in the LDA.", "r²SCAN+rVV10": 27.0, "PBEsol": 25.7, "LDA": 29.4}], "agreement": {"margin": 0.5, "all methods": {"on_each_member's_sign": {"agree": 5, "disagree": 0}, "on_each_pair's_order": {"agree": 9, "disagree": 0, "too_close_to_tell": 1}}, "PBEsol against r²SCAN+rVV10": {"on_each_member's_sign": {"agree": 5, "disagree": 0}, "on_each_pair's_order": {"agree": 10, "disagree": 0}, "mean_difference": -1.66, "mean_absolute_difference_as_percent_of_the_mean_size": 7.8, "mean_absolute_difference_in_changes_between_members_as_percent_of_their_mean_size": 15.4}, "LDA against r²SCAN+rVV10": {"on_each_member's_sign": {"agree": 5, "disagree": 0}, "on_each_pair's_order": {"agree": 9, "disagree": 0, "too_close_to_tell": 1}, "mean_difference": 0.12, "mean_absolute_difference_as_percent_of_the_mean_size": 10.3, "mean_absolute_difference_in_changes_between_members_as_percent_of_their_mean_size": 35.5}}}, {"quantity": "the permittivity between fields of ±1 MV/cm normal to the film", "methods_and_checks": ["DFT in VASP at 0 K, in small ordered cells, from structures that the learned potential PET-MAD proposed. Each functional has its own relaxations. Of the checks against measurements that bear on such cells, r²SCAN+rVV10 passed none and missed 1, as the members' records say. A doped cell is one arrangement in one shape of cell, either of which can decide the sign of a change."], "members": [{"member": "Al", "note": "As the cell repeats, its added Al atoms form endless sheets of sites under 4.7 Å apart. Its own record lists a doubt.", "r²SCAN+rVV10": 72.1, "PBEsol": 85.2, "LDA": 72.5}, {"member": "Ga", "note": "As the cell repeats, its added Ga atoms form endless rows of sites under 4.7 Å apart. Its own record lists a doubt.", "r²SCAN+rVV10": 51.5, "PBEsol": 55.1, "LDA": 52.7}, {"member": "La", "note": "Its own record lists a doubt.", "r²SCAN+rVV10": 29.4, "PBEsol": 33.2, "LDA": 30.5}, {"member": "Sc", "note": "As the cell repeats, its added Sc atoms form endless sheets of sites under 4.7 Å apart.", "r²SCAN+rVV10": 38.0, "PBEsol": 39.9, "LDA": 37.7}, {"member": "Y", "note": "As the cell repeats, its added Y atoms form endless sheets of sites under 4.7 Å apart.", "r²SCAN+rVV10": 39.3, "PBEsol": 39.7, "LDA": 35.4}], "agreement": {"margin": 2.2, "all methods": {"on_each_member's_sign": {"agree": 5, "disagree": 0}, "on_each_pair's_order": {"agree": 9, "disagree": 0, "too_close_to_tell": 1}}, "PBEsol against r²SCAN+rVV10": {"on_each_member's_sign": {"agree": 5, "disagree": 0}, "on_each_pair's_order": {"agree": 9, "disagree": 0, "too_close_to_tell": 1}, "mean_difference": 4.56, "mean_absolute_difference_as_percent_of_the_mean_size": 9.9, "mean_absolute_difference_in_changes_between_members_as_percent_of_their_mean_size": 27.6}, "LDA against r²SCAN+rVV10": {"on_each_member's_sign": {"agree": 5, "disagree": 0}, "on_each_pair's_order": {"agree": 9, "disagree": 0, "too_close_to_tell": 1}, "mean_difference": -0.3, "mean_absolute_difference_as_percent_of_the_mean_size": 3.0, "mean_absolute_difference_in_changes_between_members_as_percent_of_their_mean_size": 11.7}}}, {"quantity": "the gap, in eV", "methods_and_checks": ["DFT in VASP at 0 K, in small ordered cells, from structures that the learned potential PET-MAD proposed. Each functional has its own relaxations, but for the hybrids and any G₀W₀, which are on the r²SCAN+rVV10 structures. Of the checks against measurements that bear on such cells, HSE06 passed 1 and missed none, as the members' records say. A doped cell is one arrangement in one shape of cell, either of which can decide the sign of a change."], "members": [{"member": "Al", "note": "As the cell repeats, its added Al atoms form endless sheets of sites under 4.7 Å apart. Its own record lists a doubt.", "r²SCAN+rVV10": 2.57, "PBEsol": 2.18, "LDA": 2.13, "HSE06": 3.79, "dielectric-dependent hybrid": 3.81}, {"member": "Ga", "note": "As the cell repeats, its added Ga atoms form endless rows of sites under 4.7 Å apart. Its own record lists a doubt.", "r²SCAN+rVV10": 2.51, "PBEsol": 2.14, "LDA": 2.08, "HSE06": 3.72, "dielectric-dependent hybrid": 3.63}, {"member": "La", "note": "Its own record lists a doubt.", "r²SCAN+rVV10": 3.02, "PBEsol": 2.6, "LDA": 2.62, "HSE06": 4.27, "dielectric-dependent hybrid": 4.48}, {"member": "Sc", "note": "As the cell repeats, its added Sc atoms form endless sheets of sites under 4.7 Å apart.", "r²SCAN+rVV10": 2.7, "PBEsol": 2.35, "LDA": 2.28, "HSE06": 3.93, "dielectric-dependent hybrid": 3.9}, {"member": "Y", "note": "As the cell repeats, its added Y atoms form endless sheets of sites under 4.7 Å apart.", "r²SCAN+rVV10": 2.95, "PBEsol": 2.58, "LDA": 2.55, "HSE06": 4.16, "dielectric-dependent hybrid": 4.25}], "agreement": {"margin": 0.02, "all methods": {"on_each_member's_sign": {"agree": 5, "disagree": 0}, "on_each_pair's_order": {"agree": 9, "disagree": 0, "too_close_to_tell": 1}}, "PBEsol against r²SCAN+rVV10": {"on_each_member's_sign": {"agree": 5, "disagree": 0}, "on_each_pair's_order": {"agree": 9, "disagree": 0, "too_close_to_tell": 1}, "mean_difference": -0.38, "mean_absolute_difference_as_percent_of_the_mean_size": 13.8, "mean_absolute_difference_in_changes_between_members_as_percent_of_their_mean_size": 11.4}, "LDA against r²SCAN+rVV10": {"on_each_member's_sign": {"agree": 5, "disagree": 0}, "on_each_pair's_order": {"agree": 10, "disagree": 0}, "mean_difference": -0.418, "mean_absolute_difference_as_percent_of_the_mean_size": 15.2, "mean_absolute_difference_in_changes_between_members_as_percent_of_their_mean_size": 7.9}, "HSE06 against r²SCAN+rVV10": {"on_each_member's_sign": {"agree": 5, "disagree": 0}, "on_each_pair's_order": {"agree": 10, "disagree": 0}, "mean_difference": 1.22, "mean_absolute_difference_as_percent_of_the_mean_size": 44.5, "mean_absolute_difference_in_changes_between_members_as_percent_of_their_mean_size": 7.1}, "dielectric-dependent hybrid against r²SCAN+rVV10": {"on_each_member's_sign": {"agree": 5, "disagree": 0}, "on_each_pair's_order": {"agree": 10, "disagree": 0}, "mean_difference": 1.26, "mean_absolute_difference_as_percent_of_the_mean_size": 46.0, "mean_absolute_difference_in_changes_between_members_as_percent_of_their_mean_size": 55.7}}}]}